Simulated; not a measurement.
{"series": "Si2H6* → 2 SiH3* on C54-TiSi₂(111)", "what_changes": "the layer that covers the face", "about": "These values are gathered from the members' own records, and the series may have further members that aren't given here. A pair of members is compared in the methods that have both. The methods disagree on it if two put it in opposite orders, each by more than any stated margin, and it's otherwise too close to tell if one is within that margin. Signs are counted likewise. A percentage is null where the mean size is within the margin. Agreement between methods doesn't show that they're right.", "quantities": [{"quantity": "the top above the free molecule, in eV", "methods_and_checks": ["Plane-wave PAW DFT. rev-vdW-DF2 made the structures and vibrations, from starts that learned potentials proposed, and r²SCAN+rVV10, optB88-vdW and RPBE are single points on those structures. optB88-vdW is close kin to rev-vdW-DF2, so their agreement shows little. RPBE has no dispersion, so it binds large fragments too weakly, to the slab and to each other. A star marks what is adsorbed. Energies are electronic, with no zero-point energy unless they say so. PET-MAD ran with D3 dispersion. A covered cell keeps its whole layer, and no barrier to getting through that is counted. Against 15 barriers of small molecules on Ru, Rh, Ir and NiAl, derived from measurements (three are those of functionals that match molecular beams, one of them RPBE), the mean absolute error was 0.41 eV (46% of the mean size) in rev-vdW-DF2, 0.50 (55%) in r²SCAN+rVV10, 0.35 (39%) in optB88-vdW and 0.16 (18%) in RPBE. On average rev-vdW-DF2 put the 7 from the gas 0.56 eV (77%) too low, the 5 splittings on the surface 0.29 eV (31%) too low and the 3 recombinations 0.28 eV (22%) too high. In rev-vdW-DF2, 29 differences between them of over 0.2 eV (0.87 on average) were 58% off, and 86% had the right sign. So rev-vdW-DF2 missed our pass mark (0.2 eV and 25%, with differences under 50% off and 85% right in sign). RPBE met it. Trends between faces are barely tested. No measured case had a halogen, a precursor or a large ligand, or was on Mo or a silicide. That check is of clean faces. Among spectators only two values were checked, water's binding among O on Ru and CO's barrier to burning among O on Rh (with 0.44 of a layer, against the measured 0.5), and the mean absolute error was 0.18 eV (20% of the mean size) in rev-vdW-DF2, 0.33 (37%) in r²SCAN+rVV10, 0.18 (21%) in optB88-vdW and 0.27 (30%) in RPBE. These are too few for a pass."], "members": [{"member": "C6H6*, 3 in the cell, or 1.7 a nm² (C6H6 is benzene, C6H6)", "note": "The saddle's mode hardly changes the reacting Si–Si distance, so it's mainly another motion, such as a turn, a slide or an approach to the slab. Its own record lists doubts.", "r²SCAN+rVV10": -0.57, "optB88-vdW": -0.4, "RPBE": 0.54}, {"member": "N(CH3)2*, 5 in the cell, or 3.7 a nm²", "note": "Its own record lists doubts. ", "rev-vdW-DF2": 0.46, "r²SCAN+rVV10": 0.44, "optB88-vdW": 0.46, "RPBE": 1.86}, {"member": "(Cp)*, 7 in the cell, or 3.9 a nm² (Cp is cyclopentadienyl, C5H5)", "note": "Its own record lists doubts. ", "rev-vdW-DF2": 0.9, "r²SCAN+rVV10": 0.93, "optB88-vdW": 1.02, "RPBE": 2.05}, {"member": "CH3CH(CH3)O*, 6 in the cell, or 4.4 a nm²", "note": "On the lowest proposed path DFT couldn't converge this step's saddle, so the barrier is only an estimate, which may be too high or too low. Its own record lists doubts. ", "r²SCAN+rVV10": 0.97, "optB88-vdW": 1.3, "RPBE": 2.34}, {"member": "I*, 8 in the cell, or 5.9 a nm²", "note": "Its own record lists doubts. ", "rev-vdW-DF2": 0.82, "r²SCAN+rVV10": 0.91, "optB88-vdW": 0.97, "RPBE": 2.36}, {"member": "Si*, 12 in the cell, or 8.8 a nm²", "note": "Its own record lists doubts.", "rev-vdW-DF2": 0.54, "r²SCAN+rVV10": 0.55, "RPBE": 1.33}, {"member": "F*, 21 in the cell, or 15.4 a nm²", "note": "On the lowest proposed path DFT couldn't converge this step's saddle, so the barrier is only an estimate, which may be too high or too low. Its own record lists doubts. ", "rev-vdW-DF2": 2.75, "r²SCAN+rVV10": 2.8, "optB88-vdW": 2.59, "RPBE": 3.47}]}]}